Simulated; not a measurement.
{"formula": "CuMgPdF6", "space_group": "P4_2nm", "property": "effective masses", "method": {"name": "r²SCAN without spin–orbit coupling or phonons, as the bare bands' conductivity masses, averaged over each edge's carriers at 300 K", "program": "The DFT code and BoltzTraP2 26.3.1"}, "notes": ["A carrier's mass is the harmonic mean over directions.", "The distance to the next band is the least at one k-point, among the states within 0.1 eV of the edge.", "The moments are held in their order, which a real crystal may have lost at 300 K. Another order, even of nearly the same energy, can halve or double a heavy mass.", "Values are capped at 50 mₑ. A heavier mass is only rough, and the interpolation's noise can make it far too light.", "The remaining notes are on the crystal's structure and ground state.", "r²SCAN can choose the wrong magnetic order, or give one to a crystal that really has none."], "caution": "Some of these results are doubtful; see the notes after them.", "values": {"electron_mass_mₑ": 4.8, "electron_masses_by_direction_mₑ": {"in the ab plane": 3.2, "along c": "over 50"}, "electron_density_of_states_mass_mₑ": 5.7, "effective_density_of_conduction_states_at_300_K_per_cm3": 3.4e+20, "conduction_bottom_at": "M", "distance_to_the_next_conduction_band_of_its_spin_eV": 0.71, "hole_mass_mₑ": 6.6, "hole_masses_by_direction_mₑ": {"in the ab plane": 4.4, "along c": "over 50"}, "hole_density_of_states_mass_mₑ": 13, "effective_density_of_valence_states_at_300_K_per_cm3": 1.1e+21, "valence_top_at": "R", "distance_to_the_next_valence_band_of_its_spin_eV": 0.49}, "structure": {"cell": {"a": 4.722, "c": 9.682}, "sites": [["Cu", "2a", 0, 0, 0], ["Mg", "2a", 0, 0, 0.3354], ["Pd", "2a", 0, 0, 0.6689], ["F", "4c", 0.1841, 0.1841, 0.174], ["F", "4c", 0.2108, 0.2108, 0.4919], ["F", "4c", 0.2071, 0.2071, 0.8419]], "relaxed_in": "r²SCAN", "starting_structure": "a calculated one from the Alexandria database"}, "ground_state": {"method": "r²SCAN", "program": "dft", "energy_above_hull_meV_per_atom": 39, "magnetic_order": "antiferromagnetic", "kind_of_order_is_decided_in_this_method": false}, "notes_on_the_results": {"notes": ["Electrons, whose edge lies at M: 3.24 mₑ in the ab plane and 170 along c, with a harmonic mean of 4.81. Their density-of-states mass, with all bands and valleys, is 5.65 mₑ. At the edge's own wavevector, the next band of its spin lies 0.85 eV higher. Among the states within 0.1 eV of the edge, that vertical distance falls to about 0.71 eV.", "Holes, whose edge lies at R: 4.38 mₑ in the ab plane and 2200 along c, with a harmonic mean of 6.56. Their density-of-states mass, with all bands and valleys, is 12.7 mₑ. At the edge's own wavevector, the next band of its spin lies 0.56 eV lower. Among the states within 0.1 eV of the edge, that vertical distance falls to about 0.49 eV.", "The gap of these bands, 0.78 eV, is well under HSE06's, 3.42, but HSE06 can overstate the gaps of such compounds, so either may be the nearer.", "The remaining notes are on the crystal's structure and ground state.", "The magnetic order is undecided, since the lowest states are too close to rank with confidence.", "Without a U, the gap in r²SCAN of a compound with moments on an open d shell can be several times too narrow."], "on_the_method": {"known_error": "We have no test on magnets or on bands as narrow as its electrons' and holes', whose masses depend strongly on the functional, and whose real carriers often hop as small polarons."}}, "run_times": {"this_property": ["r²SCAN single point with band energies, 4 runs (18 atoms, 192 k-points, spin-polarised): from 29 s (bands at 50 k-points) to 78 s (bands at 320 k-points) on 16 vCPUs (AMD EPYC), summing to 4.1 min.", "BoltzTraP2, band interpolation and Boltzmann transport (18 atoms, 4 bands, 234 irreducible k-points): 2 s on 4 vCPUs (AMD EPYC).", "Together these used 65 vCPU-minutes."]}}